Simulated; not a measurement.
{"film": "amorphous In–Ga–Sn–Zn oxide (In:Ga:Sn:Zn = 2:1:1:2)", "defect": "a proton", "series": "Protons in whole cells of amorphous oxides, from film to film", "method": "Plane-wave PAW DFT in our DFT code, at the one k-point (¼, ¼, ¼) and at the film's own fixed lattice. r²SCAN found the structures, with the middle of a smooth cutoff at 330 eV in the searches and then at 540 eV. HSE06, DD-PBE0 and HISS are single points at those structures, at 510 eV. DD-PBE0 has 1/ε∞ = 0.259 of exact exchange, by the film's calculated ε∞, and HISS is a double range-separated hybrid. An even number of electrons was relaxed without spin, and then tested for a lower magnetic state in r²SCAN, but not in the hybrids. \"HSE06, relaxed\" has each structure converged again in HSE06. The search alone was at the k-point (½, ½, ½). A site is named by the metals about its O in the perfect film. The proton was relaxed from three starts on every O, and from more on the lower ones, with no anneal of the film. The hydride was relaxed in holes throughout the cell, and again about the lowest. A minimum or a hop wasn't kept if its atoms that move over 0.5 Å are 20 or more, and form a chain across the cell, and so join their own images. A glass can relax for good when it's disturbed. So at low or limiting minima the defect was undone and the film relaxed, and any gain of over 0.05 eV was added back there, and at each minimum that is nearer to that film than to the first. That test can miss a gain, so a low site may still owe some of its depth to one. It can also find a gain that a form hadn't taken, which puts that form too high. At −1, H was also searched throughout the cell as a hydroxyl beside two electrons that metals trap, mostly by drawing two metals together as the O between them made way, or by making room for a lone pair on any Sn, Sb or Ge. That search was at (¼, ¼, ¼), and passed over any form whose undoing left the glass itself lower. Each such form has its own correction for images. It had no hops, so how fast it arises is unknown. The table's energies are r²SCAN single points at 540 eV on the search's structures. An O's lowest minimum may also be one that the search for hops came upon, and the low sites were searched hardest. The cell's lowest were relaxed again at 540 eV. A formation energy has the Fermi level at the same method's conduction edge, with the atoms at rest, counts O from ½O₂ and H from ½H₂, and has Kumagai and Oba's correction for a charge's images, as the mean over the cell's converged structures at that charge. The level is the Fermi level at which the lowest forms that were found at the two charges tie, wherever they lie in the cell. It's counted from that edge, so one in the gap is negative. Lengths, charges and harmonic wavenumbers are r²SCAN's. A metal counts as bonded to O and to H within 2.65 and 2.45 Å for In, 2.35 and 2.2 Å for Ga, 2.6 and 2.35 Å for Sn and 2.5 and 2.25 Å for Zn. A bond to O is broken or made if it passes that by 0.15 Å on both sides.", "film's_making": "The film is modelled by 6 cubic and periodic cells of 145 atoms, with no surface and no hydrogen of their own. They're fully oxidised (In at +3, Ga at +3, Sn at +4, Zn at +2), so no cation dopes them, and they have no carriers. A learned potential cooled each from a melt, at 30 K/ps from 1,900 to 700 K, at no pressure. Its cations began mixed at random, and cells so small can't show whether they would separate. 1 more of this film's cells was dropped for beginning to crystallise. r²SCAN relaxed the cells to zero pressure, though a cube keeps a shear stress, mostly of 1 to 2 GPa, and aged them: it put a vacancy (neutral, and +2) or a proton at each O, or a hydride beside each metal atom, relaxed, undid that and relaxed again, and kept forms that were over 0.04 eV lower with no O–O or metal–metal bond. A wider search can still find lower ones. A sputtered or ALD film isn't made so, and its structure may differ.", "known_errors": "The following tests are of the same methods in amorphous In–Ga–Zn oxides, and not in this film. In six cells of different compositions, r²SCAN's search for the proton went on with more starts at every O and about 70% more hops, which lowered the lowest site in one, by 0.06 eV. An anneal by a learned potential, of 32 ps at up to 900 K, then led to a deeper site in two, by 0.12 and 0.18 eV (9 and 15% of the long-range barrier), or in all six, by up to 0.5, if changes that span the cell count. None of those cells was of lowered density. Some of a site's depth in a hybrid may be a gain of the film's that r²SCAN lacks. The remaining tests were of defects at single sites in such films. Forms in five compositions were relaxed again in cells eight times as large, in r²SCAN at the lower cutoff and with no new search. Some bare vacancies then gave their electrons to the band, and fell by 0.4 to 1.5 eV (30% of r²SCAN's gap or more), so the small cell can hold forms that a film wouldn't. They were all three neutral ones whose filled level lay within 0.3 eV of the conduction edge, three of 13 from there to 0.7, and seven of nine at +1 within 0.6, but none of 13 deeper forms. With electrons kept at the defect, 39 levels moved by 0.05 eV (root mean square; 4% of that gap), and 81 formation energies by 0.06, but 20 others, in which more than five atoms move over 0.5 Å, by 0.18 (15%). At the same structures, 16 r²SCAN levels differed in VASP by 0.04 eV, and 40 formation energies by 0.07 (root mean squares; 3 and 5% of the gap). From each method's conduction edge, 29 levels lay on average 0.57 eV higher in r²SCAN than in the RPA with G₀W₀'s edge, and 0.40 higher in HSE06 (19 and 14% of G₀W₀'s gap). DD-PBE0's and HISS's differed from the RPA's by 2 and 5% of it (root mean squares), though their gaps are 17% wider. Those tests were made before the hydroxyl was searched at −1. With about twice the starts its energy stayed within 0.05 eV at 17 of 24 sites, fell at six, by up to 0.3 eV (about 25% of r²SCAN's gap), and rose at one, by 0.4. A site then also starts from the whole cell's other minima, which lowered about one in eight, by a median of 0.3 eV and up to 1.2. Others may be missed by as much. In cells eight times as large, 20 forms with two electrons trapped beside one H were relaxed again too. Five of the nine whose filled level lay over r²SCAN's conduction edge or within 0.3 eV of it gave them to the band, but none of 11 deeper ones. With their electrons kept, their levels moved by 0.05 eV (root mean square; 3% of r²SCAN's gap). With the hydroxyl, 13 r²SCAN levels differed in VASP by 0.02 eV (2% of the gap), and 11 lay on average 0.57 eV over the RPA's, HSE06's 0.36 over, DD-PBE0's 0.04 under and HISS's 0.06 over (19, 12, 1 and 2% of G₀W₀'s gap). The correction for images puts its whole charge at the H, which by a model of two point charges lowers its level by about 0.02 eV.", "lab_check": "Nothing that this method gives for defects in this film has been checked against measurements. Against six measured amorphous oxides with Sn or Mg, HSE06's gaps were on average 31% too narrow, and HISS's and DD-PBE0's 12 and 15% off (root mean squares). What follows is of the same method in oxides of In, Ga and Zn alone. We found no measured thermodynamic level or formation energy of this defect in an amorphous film, so those and their trends with composition are unchecked. r²SCAN and HSE06 make H a shallow donor in crystalline ZnO, In₂O₃ and β-Ga₂O₃, as H or muonium is observed to be, while DD-PBE0 and HISS put its (+1/−1) level 0.3 eV under β-Ga₂O₃'s conduction edge. In dense amorphous InGaZnO₄ each method makes the lowest H⁺ stabler than the lowest H⁻ up to the conduction edge, in all eight cells, and in HSE06 no neutral atom was stable at any of 58 sites, as measured carriers and muons imply. A hydroxyl beside two trapped electrons, which was searched after that check, is stabler than the cell's lowest H⁺ at the edge in one of them in DD-PBE0 and HISS, and in none in r²SCAN or HSE06. With no bar set, H⁻'s filled level there (at the 50 or so sites where it stood out from the valence band) was on average 27% shallower in HSE06 than a measured state that grows with H but may be OH's, and 3 to 6% deeper in HISS and DD-PBE0. Five of hydrogen's harmonic wavenumbers in crystalline ZnO and In₂O₃ were 5.3% from measured ones in r²SCAN (root mean square, with the stretches' anharmonicity taken out), which just misses our bar of 5%. HSE06's gap of amorphous InGaZnO₄ is 21% under measured ones, and DD-PBE0's and HISS's are 8 to 9% over.", "cell": {"name": "cell 1", "atoms": "In20 Ga10 Sn10 Zn20 O85", "side_Å": 12.07, "film's_density_g/cm³": 6.36, "defects_per_cm³": "6e+20"}, "table_in_r²SCAN": {"columns": "the O and its metals; and at its lowest minimum, H's distances to that O and to the next in Å, the furthest move of an atom of the film in Å, and the energy. Energies are in eV, over the table's lowest.", "rows": ["60 In4 0.993 1.79 0.4 0.89", "61 In3Sn 0.974 2.25 0.7 0.97", "62 InGaZn2 0.986 1.99 0.6 0.73", "63 In2GaZn 0.969 2.31 0.9 0.67", "64 InGa2Zn 1.027 1.53 0.5 1.08", "65 In2Sn 0.978 2.22 0.2 1.01", "66 In2SnZn 0.978 1.86 0.8 0.21", "67 In2GaZn 0.986 1.84 0.7 1.13", "68 In2SnZn 1.001 1.69 0.5 0.75", "69 InGaSn 1.044 1.48 0.6 0.72", "70 SnZn2 0.983 1.90 1.2 0.29", "71 InGaSnZn 0.995 1.61 0.3 0.86", "72 In2Zn2 0.983 2.03 0.6 0.00", "73 In2GaZn 1.011 1.62 0.6 1.43", "74 In4 0.980 2.23 0.8 0.64", "75 InGa2Zn 0.988 1.69 1.1 1.06", "76 InGaSn 0.982 1.81 0.7 0.86", "77 Sn2Zn2 0.990 1.70 0.6 0.84", "78 In3Zn 0.974 2.32 1.1 0.54", "79 In3Sn 0.976 1.99 0.4 0.94", "80 In2GaSn 0.991 1.73 0.6 1.16", "81 In2Ga 1.002 1.75 0.2 0.32", "82 InSnZn 0.975 2.27 0.8 0.47", "83 InGaZn 0.992 1.68 0.8 0.63", "85 InSnZn 0.981 1.86 0.5 0.52", "86 SnZn2 0.972 2.27 0.2 0.54", "87 InSnZn 1.002 1.62 0.3 0.56", "88 In3 0.986 2.04 0.8 0.42", "89 Ga2Zn2 1.008 1.67 0.9 1.31", "90 In2Zn 0.972 2.02 0.3 0.56", "91 InZn3 0.992 1.87 0.5 1.16", "92 In2Sn 0.987 2.03 0.4 0.15", "93 InGaSnZn 0.990 1.78 0.8 0.31", "94 In2GaSn 0.972 2.21 0.6 0.81", "95 In2SnZn 1.001 1.71 1.1 1.18", "96 InSnZn2 0.992 1.78 0.4 0.52", "97 In2GaSn 0.971 2.02 0.8 1.60", "98 InGa2Zn 0.995 1.67 0.8 0.88", "99 In2GaZn 1.007 1.60 0.4 1.20", "100 InGa2Zn 0.990 1.97 0.4 1.27", "101 In2SnZn 1.023 1.46 0.3 0.83", "102 Sn2Zn2 1.003 1.70 0.9 0.86", "104 InGaZn2 0.994 1.85 2.3 0.45", "105 GaSnZn2 1.032 1.56 0.8 0.37", "106 InZn3 1.009 1.55 0.8 0.27", "107 GaSnZn 0.970 2.58 0.2 1.10", "108 SnZn3 0.992 1.89 2.1 0.48", "109 InGaSnZn 0.993 1.81 0.9 1.16", "110 GaSnZn 0.969 2.63 0.3 1.12", "111 In2GaZn 0.998 1.80 0.3 0.95", "112 InSn2Zn 0.992 1.88 0.3 1.36", "113 In2GaZn 0.998 1.75 0.6 0.96", "114 In2SnZn 0.968 2.50 0.8 0.69", "115 InGa2Sn 0.982 1.84 1.2 0.76", "116 InSn2 0.997 2.05 0.7 0.85", "117 In2Zn2 0.986 1.84 0.7 0.45", "119 In2Zn2 0.999 1.69 0.8 0.60", "120 SnZn3 0.969 2.35 1.1 0.93", "121 InSnZn2 0.987 1.79 0.7 1.06", "122 InSnZn 1.018 1.52 0.6 0.87", "123 Ga2Zn 0.968 2.47 0.9 1.26", "124 In2Sn 0.978 2.09 0.7 0.72", "125 In2SnZn 0.984 1.85 1.0 0.43", "126 InSnZn2 1.010 1.59 0.8 1.14", "127 InGaZn2 0.988 1.75 0.8 0.12", "128 In3Ga 0.992 1.85 0.8 1.00", "129 Ga2Zn 1.003 1.65 0.3 0.40", "131 In2SnZn 1.026 1.52 0.6 0.90", "132 GaSnZn 0.979 1.71 1.1 0.38", "133 InGaZn 1.009 1.59 0.7 0.27", "134 In2GaZn 1.024 1.57 0.5 1.10", "135 InSn2Zn 0.997 1.64 0.5 1.22", "136 GaZn2 0.982 1.96 1.3 0.01", "137 Sn2Zn 1.006 1.70 0.3 0.53", "138 InSnZn2 1.008 1.69 0.6 1.27", "139 InSnZn 1.015 1.58 0.4 0.93", "140 In2SnZn 0.985 1.74 0.3 1.16", "141 InGaSnZn 0.982 1.87 0.8 0.77", "142 In2Sn 1.001 1.71 0.3 0.23", "143 InGaSnZn 0.968 1.95 1.3 0.88", "144 InSn2 1.006 1.69 0.3 0.92"], "mean_eV": 0.78, "standard_deviation_eV": 0.36, "mean_by_metals_eV": {"In2Zn2": "0.35 at 3 sites", "InGaZn2": "0.43 at 3 sites", "In2Sn": "0.53 at 4 sites", "InSnZn": "0.67 at 5 sites", "In2SnZn": "0.77 at 8 sites", "InGaSnZn": "0.79 at 5 sites", "GaSnZn": "0.86 at 3 sites", "InSnZn2": "1.00 at 4 sites", "In2GaZn": "1.06 at 7 sites", "InGa2Zn": "1.07 at 4 sites", "In2GaSn": "1.19 at 3 sites"}}, "O_on_which_no_minimum_was_kept": {"InGaSn": 1, "In2SnZn": 1, "GaSnZn": 1, "In3": 1}, "cell's_gap_eV": {"r²SCAN": 1.35, "HSE06": 2.42, "DD-PBE0": 3.2, "HISS": 3.37, "HSE06, relaxed": 2.49}, "lowest_at_charge_+1": [{"site": "O 72 (In2Zn2)", "its_metals_in_the_perfect_film_(and_how_many_O_each_has)": "Zn at 1.94 Å (4 O), In at 2.15 Å (6 O), In at 2.16 Å (6 O), Zn at 2.22 Å (5 O)", "hydrogen_is": "a hydroxyl", "hydrogen": [{"nearest_O_Å": 0.983, "next_O_Å": 2.02, "between_those_O_Å": 2.88, "nearest_O's_metals": "Zn at 2.07 Å (4 O), In at 2.27 Å (6 O), In at 2.27 Å (6 O)", "Bader_charge_e": 0.61}], "H's_wavenumbers_cm⁻¹": [3435, 931, 867], "film's_change": {"furthest_move": "O by 0.58 Å", "move_over_0.5_Å": "1 O", "bonds_broken": "1 Zn–O"}, "atoms_within_3.5_Å_xyz": "H 0.00 0.00 0.00; O 0.73 0.49 -0.44; O -0.74 -1.83 0.41; Zn 2.00 -1.15 -0.43; O -2.39 0.17 1.04; In 0.45 2.68 0.06; In 0.24 0.78 -2.64; O 0.01 1.98 2.04; O -1.72 -0.07 -2.29; O 2.14 -1.39 1.51; In -0.67 -2.38 -1.79; Zn 1.58 0.37 2.64; O -0.19 -0.76 3.06; Sn -1.86 -1.48 2.11; O 1.07 -1.16 -2.81; O 1.26 -2.94 -0.82; O -1.88 2.77 0.22; In -3.24 -0.36 -0.79; O -0.18 2.74 -2.02; In 0.71 -3.13 1.25; Sn -2.06 1.87 2.08", "formation_energy_eV": {"r²SCAN": -1.22, "HSE06": -1.09, "DD-PBE0": -0.76, "HISS": -0.76, "HSE06, relaxed": -1.06}}, {"site": "O 136 (GaZn2)", "its_metals_in_the_perfect_film_(and_how_many_O_each_has)": "Ga at 1.87 Å (5 O), Zn at 2.01 Å (5 O), Zn at 2.05 Å (6 O)", "hydrogen_is": "a hydroxyl", "hydrogen": [{"nearest_O_Å": 0.981, "next_O_Å": 1.97, "between_those_O_Å": 2.93, "nearest_O's_metals": "Ga at 1.92 Å (5 O), Zn at 2.15 Å (5 O)", "Bader_charge_e": 0.61}], "H's_wavenumbers_cm⁻¹": [3425, 1112, 670], "film's_change": {"furthest_move": "Zn by 1.30 Å", "move_over_0.5_Å": "1 Zn", "bonds_broken": "2 Zn–O", "bonds_made": "1 Zn–O"}, "atoms_within_3.5_Å_xyz": "H 0.00 0.00 0.00; O 0.13 0.67 -0.70; O 0.14 -1.52 1.24; Ga 0.61 2.37 0.05; Ga 0.68 -2.62 -0.23; Zn -2.31 -1.03 -1.02; Zn 0.30 0.25 -2.80; O 2.43 -1.46 -0.05; O -0.95 -2.53 -1.17; O -2.07 0.09 2.30; In 2.01 -1.15 2.10; O -1.26 2.75 0.88; O -3.05 0.84 -0.61; O 2.46 2.09 -0.37; In 3.19 0.11 -1.30; O -1.84 -0.42 -2.93", "formation_energy_eV": {"r²SCAN": -1.21, "HSE06": -1.14, "DD-PBE0": -0.81, "HISS": -0.85, "HSE06, relaxed": -1.11}}], "lowest_H⁻_at_charge_−1,_from_132_starts": [{"hydrogen_is": "H on metal", "hydrogen": [{"nearest_O_Å": 2.608, "its_metals": "In at 1.88 Å (4 O), In at 1.88 Å (5 O)", "Bader_charge_e": -0.42}], "H's_wavenumbers_cm⁻¹": [1549, 889, 667], "film's_change": {"furthest_move": "O by 0.75 Å", "move_over_0.5_Å": "1 O", "bonds_broken": "2 In–O"}, "atoms_within_3.5_Å_xyz": "H 0.00 0.00 0.00; In -1.15 -0.17 1.47; In -0.07 0.06 -1.88; O 1.17 -1.61 -1.68; O -2.65 -0.13 0.00; O -1.22 2.35 -0.11; O 0.64 -0.04 2.64; O -1.11 -2.57 0.22; O 1.27 1.86 -1.70; O 2.84 0.00 0.24; Zn 1.90 1.24 2.01; Ga -2.63 -1.89 -0.61; O -1.44 1.63 2.58; O -1.66 1.18 -2.71; Ga 2.88 1.60 -0.81; O -1.83 -1.55 -2.42; Sn -2.85 1.61 -1.11", "formation_energy_eV": {"r²SCAN": 1.38, "HSE06": 1.29, "DD-PBE0": 0.94, "HISS": 0.9, "HSE06, relaxed": 1.24}}, {"hydrogen_is": "H on metal", "hydrogen": [{"nearest_O_Å": 2.432, "its_metals": "Ga at 1.67 Å (4 O), Zn at 1.91 Å (4 O)", "Bader_charge_e": -0.47}], "H's_wavenumbers_cm⁻¹": [1572, 850, 731], "film's_change": {"furthest_move": "Ga by 0.35 Å"}, "atoms_within_3.5_Å_xyz": "H 0.00 0.00 0.00; Ga -0.96 -0.54 -1.25; Zn 1.19 -0.08 1.50; O 2.33 -0.69 -0.02; O -0.51 -0.30 2.48; O 0.57 -1.09 -2.25; O -1.91 1.06 -1.38; O -1.95 -1.72 -0.15; O 0.35 2.56 -0.30; Zn 2.06 0.37 -1.68; Zn 1.49 -2.19 -0.89; Ga -1.47 2.46 -0.28; Zn -2.12 0.51 2.03; O 1.88 1.54 2.37", "formation_energy_eV": {"r²SCAN": 1.54, "HSE06": 1.47, "DD-PBE0": 1.12, "HISS": 1.09, "HSE06, relaxed": 1.42}}], "level_(+1/−1)_with_H⁻_alone_at_−1,_from_the_conduction_edge_eV": {"r²SCAN": 1.3, "HSE06": 1.21, "DD-PBE0": 0.88, "HISS": 0.87, "HSE06, relaxed": 1.18}, "methods_agree_on_its_sign": true, "lowest_hydroxyls_beside_two_trapped_electrons_at_charge_−1,_from_391_starts": [{"hydrogen_is": "a hydroxyl", "hydrogen": [{"nearest_O_Å": 0.979, "next_O_Å": 2.2, "between_those_O_Å": 3.08, "nearest_O's_metals": "Sn at 2.21 Å (6 O), In at 2.31 Å (5 O), In at 2.41 Å (7 O)", "Bader_charge_e": 0.59}], "trapped_electrons": {"of_the_highest_filled_level": "In with 4 O has 23% (and gains 0.66 e), In with 5 O has 14% (and gains 0.38 e)", "closest_of_those_metals": "In–In at 2.77 Å, against 3.98 in the perfect film"}, "H's_wavenumbers_cm⁻¹": [3509, 1016, 820], "film's_change": {"furthest_move": "In by 1.39 Å", "move_over_0.5_Å": "1 In and 3 O", "bonds_broken": "3 In–O, 1 Ga–O and 1 Zn–O", "bonds_made": "1 In–O"}, "atoms_within_3.5_Å_xyz": "H 0.00 0.00 0.00; O -0.34 -0.92 0.04; O 1.35 1.46 -0.94; O -2.01 0.96 0.62; Zn 2.37 -0.19 -0.83; Sn -1.66 -0.68 1.79; O 0.07 0.05 2.65; In -0.22 -1.52 -2.29; In 1.30 -2.31 0.90; O 2.60 -0.39 1.11; O 1.68 -2.04 -1.18; O -1.24 0.72 -2.66; In -2.89 0.41 -1.24; O 0.43 2.76 1.66; Zn 2.02 1.29 2.22; O -2.38 -1.68 -1.82; In 0.73 1.63 -2.98", "formation_energy_eV": {"r²SCAN": 0.86, "HSE06": 0.62, "DD-PBE0": 0.28, "HISS": 0.23, "HSE06, relaxed": 0.57}, "notes": ["Here, in r²SCAN, the highest filled level lies over the conduction edge or within 0.3 eV of it, so in a larger cell the band may take its electrons."]}, {"hydrogen_is": "a hydroxyl", "hydrogen": [{"nearest_O_Å": 1.004, "next_O_Å": 1.52, "between_those_O_Å": 2.5, "nearest_O's_metals": "Ga at 1.85 Å (5 O), Zn at 2.09 Å (6 O)", "Bader_charge_e": 0.62}], "trapped_electrons": {"of_the_highest_filled_level": "Sn with 5 O has 22% (and gains 0.85 e), In with 5 O has 11% (and gains 0.25 e)", "closest_of_those_metals": "Sn–In at 3.03 Å, against 3.35 in the perfect film"}, "H's_wavenumbers_cm⁻¹": [2876, 1311, 1013], "film's_change": {"furthest_move": "O by 2.25 Å", "move_over_0.5_Å": "2 O", "bonds_broken": "1 Sn–O and 1 Zn–O", "bonds_made": "1 Ga–O"}, "atoms_within_3.5_Å_xyz": "H 0.00 0.00 0.00; O -0.71 0.58 0.42; O 0.76 -0.96 -0.90; Zn -0.27 -0.22 -2.31; Ga 0.11 2.18 0.87; Zn -1.98 -1.02 0.88; O -0.24 -1.75 1.91; Ga 0.45 -2.59 0.28; O 1.93 1.80 0.30; In 2.73 -0.25 -0.74; O -1.35 -2.75 -0.34; O 2.35 -1.87 0.87; O -0.82 1.63 -2.62; O -2.23 -0.69 -2.45", "formation_energy_eV": {"r²SCAN": 0.89, "HSE06": 0.64, "DD-PBE0": 0.3, "HISS": 0.31, "HSE06, relaxed": 0.59}, "notes": ["The film doesn't go back once this form is undone, but in r²SCAN stays 1.80 eV over where it began, which could hide a gain of its own."]}, {"hydrogen_is": "a hydroxyl", "hydrogen": [{"nearest_O_Å": 0.991, "next_O_Å": 1.66, "between_those_O_Å": 2.62, "nearest_O's_metals": "Ga at 1.99 Å (6 O), Zn at 2.07 Å (5 O), In at 2.59 Å (5 O)", "Bader_charge_e": 0.6}], "trapped_electrons": {"of_the_highest_filled_level": "In with 5 O has 20% (and gains 0.64 e), Zn with 3 O has 16% (and gains 0.31 e)", "closest_of_those_metals": "In–Zn at 2.67 Å, against 3.22 in the perfect film"}, "H's_wavenumbers_cm⁻¹": [3163, 1113, 1017], "film's_change": {"furthest_move": "O by 1.25 Å", "move_over_0.5_Å": "1 O", "bonds_broken": "1 Zn–O", "bonds_made": "1 Zn–O"}, "atoms_within_3.5_Å_xyz": "H 0.00 0.00 0.00; O 0.49 0.18 0.84; O -1.21 -0.19 -1.12; Zn -1.21 0.55 1.98; Ga 1.14 2.04 0.62; O 0.94 1.81 -1.31; O -1.11 2.23 0.74; In 1.75 -1.96 0.08; O -0.28 -2.65 0.55; In -1.51 1.87 -1.30; In -2.22 -1.84 -0.27; O 1.14 -1.42 -2.27; Zn 1.88 0.38 -2.25; O -2.22 -1.21 1.87; Sn -0.73 -0.83 -3.01; O -0.02 -0.25 3.48", "formation_energy_eV": {"r²SCAN": 1.09, "HSE06": 0.92, "DD-PBE0": 0.6, "HISS": 0.76, "HSE06, relaxed": 0.85}, "notes": ["Here, in r²SCAN and HSE06, the highest filled level lies over the conduction edge or within 0.3 eV of it, so in a larger cell the band may take its electrons."]}], "that_level_with_the_lower_of_H⁻_and_a_hydroxyl_beside_two_trapped_electrons_eV": {"r²SCAN": 1.04, "HSE06": 0.88, "DD-PBE0": 0.55, "HISS": 0.54, "HSE06, relaxed": 0.84}, "methods_agree_on_that_one's_sign": true, "note_on_it": "In r²SCAN it rests on a shallow trap, whose electrons the band may take in a larger cell.", "notes": ["The defect was undone at 47 minima of charge +1, and the film gained under 0.05 eV at each."], "run_times": ["rough r²SCAN relaxations of a search, in our DFT code, 170 runs (145 to 146 atoms): 44 to 2,356 s each on 4 vCPUs (AMD EPYC, AMD EPYC 9755, Intel Xeon).", "r²SCAN single points at the search's sites, with the search for lower states, in our DFT code, 4 runs (146 atoms): 963 to 6,395 s each on 8 vCPUs (AMD EPYC 9755, Intel Xeon).", "r²SCAN relaxation and single point, in our DFT code, 15 runs (145 to 146 atoms): 112 to 363 s each on 8 vCPUs (AMD EPYC, AMD EPYC 9755, Intel Xeon).", "single points in HSE06, DD-PBE0, HISS, with the search for lower states, in our DFT code, 15 runs (145 to 146 atoms): 35 to 51 s each on one H100.", "HSE06 relaxation and single point, in our DFT code, 8 runs (145 to 146 atoms): 20 to 34 s each on one H100.", "single points in r²SCAN, HSE06, DD-PBE0, HISS, with the search for lower states, in our DFT code (145 atoms): 96 s on one H100.", "single points in HSE06, with the search for lower states, in our DFT code (145 atoms): 31 s on one H100.", "the whole cell's rough r²SCAN force constants, by finite differences, in our DFT code, 10 runs (146 atoms): 1,809 to 4,588 s each on 16 vCPUs (AMD EPYC, AMD EPYC 9755, Intel Xeon).", "single points in HSE06, DD-PBE0, HISS, with the search for lower states, in our DFT code, 8 runs (146 atoms): 648 to 1,486 s each on 16 vCPUs (AMD EPYC, AMD EPYC 9755, Intel Xeon).", "HSE06 relaxation and single point, in our DFT code, 5 runs (146 atoms): 337 to 843 s each on 16 vCPUs (AMD EPYC, AMD EPYC 9755, Intel Xeon).", "r²SCAN saddle search and single point, in our DFT code, 10 runs (146 atoms): 143 to 664 s each on 8 vCPUs (AMD EPYC, AMD EPYC 9755, Intel Xeon).", "HSE06 saddle search and single point, in our DFT code, 3 runs (146 atoms): 518 to 1,165 s each on 16 vCPUs (AMD EPYC, Intel Xeon).", "the whole cell's rough r²SCAN force constants, by finite differences, in our DFT code, 7 runs (146 atoms): 104 to 167 s each on one H100.", "HSE06 saddle search and single point, in our DFT code, 7 runs (146 atoms): 26 to 47 s each on one H100.", "the molecule H₂ in each method, in our DFT code (2 atoms): 61 s on one H200.", "r²SCAN force constants by finite differences, in our DFT code, 12 runs (146 atoms): 187 to 1,040 s each on 8 vCPUs (AMD EPYC, AMD EPYC 9755, Intel Xeon)."]}